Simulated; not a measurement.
{"formula": "MnB2S4O16", "space_group": "P2_1/c", "property": "Bader charges", "method": {"name": "r²SCAN+U (U = 1.7 eV on Mn), with Bader's analysis of the density", "program": "our DFT code", "known_error": "In our tests on over 100 crystals, our DFT code's and VASP's mean charges of an element differed by 0.01 e in the median, and by about 0.3 e at most, in perchlorates, where our DFT code's match a calculation with all the electrons."}, "notes": ["Sites are numbered by element in the order of the structure's list, and are given only where an element's atoms differ by 0.05 e or more.", "A Bader charge is not an oxidation state: in a salt it's usually smaller, and in an alloy it also counts how the atoms share the space.", "Our own script averages the atoms' charges, and gives any maximum of the density on a bond between two like atoms of a non-metal or metalloid to those atoms.", "The remaining notes are on the crystal's structure and ground state.", "In our tests on oxides of divalent Mn or Ni, the gap in r²SCAN with a U was mostly too narrow, by up to 1.8 eV.", "r²SCAN+U can choose the wrong magnetic order, or give one to a crystal that really has none."], "values": {"mean_charges_e": {"Mn": 1.7, "B": 2.46, "S": 4.09, "O": -1.44}, "charges_of_unlike_sites_e": {"O1": -1.41, "O2": -1.41, "O3": -1.46, "O4": -1.47, "O5": -1.41, "O6": -1.49, "O7": -1.48, "O8": -1.35}, "mean_basin_volumes_Å3": {"Mn": 10.2, "B": 1.1, "S": 3.6, "O": 15.6}}, "structure": {"cell": {"a": 8.148, "b": 7.937, "c": 9.979, "beta": 119.12}, "sites": [["Mn", "2a", 0, 0, 0], ["B", "4e", 0.2792, 0.025, 0.6395], ["S", "4e", 0.0415, 0.5866, 0.8552], ["S", "4e", 0.4384, 0.1696, 0.1509], ["O", "4e", 0.0411, 0.744, 0.9264], ["O", "4e", 0.0671, 0.5965, 0.723], ["O", "4e", 0.1395, 0.512, 0.1907], ["O", "4e", 0.1935, 0.0311, 0.4698], ["O", "4e", 0.2928, 0.042, 0.0824], ["O", "4e", 0.3589, 0.1869, 0.7051], ["O", "4e", 0.4144, 0.6103, 0.1889], ["O", "4e", 0.4798, 0.7262, 0.4381]], "relaxed_in": "r²SCAN+U (U = 1.7 eV on Mn)", "starting_structure": "a calculated one from the Open Quantum Materials Database"}, "ground_state": {"method": "r²SCAN+U", "program": "our DFT code", "energy_above_hull_meV_per_atom": 0, "magnetic_order": "antiferromagnetic"}, "run_times": {"this_property": ["Our DFT code, r²SCAN+U single point with Bader charges (46 atoms, 72 k-points, spin-polarised): 1.9 min on 16 vCPUs (AMD EPYC)."]}}